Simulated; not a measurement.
{"formula": "Cs2YbF5", "space_group": "C2/m", "property": "relaxed structure and formation energy", "method": {"name": "r²SCAN", "program": "our DFT code", "known_error": "On oxides and halides in our tests, it missed measured formation enthalpies by 0.07 eV per atom and volumes by 1% on average. Its competing phases and elements may have used any of our builds. Put on one zero, their energies agreed within 0.13 meV per atom in nine of ten, but about one magnetic run in fifty ended in another state."}, "notes": ["A learned potential took the relaxation's first steps, and DFT finished it. No distortion of lower symmetry was looked for, except any that an order of spins or orbitals brings, so the crystal may be unstable against one.", "The values with spin–orbit coupling rest on a further run, with no atom moved and the spins started along c. All the others leave it out. In our tests on six compounds, our DFT code and VASP differed by 0.01 eV per atom on average in the coupling's effect on the formation energy.", "The hull is built from a list of measured and predicted phases of these elements, in the same method. Most of those were relaxed by a learned potential and then loosely by DFT, which in a few left the potential's cell as it was.", "A label such as Cs1 counts that element's sites, in the structure's order.", "The formation energy is relative to bcc Cs, fcc Yb and F₂ molecules.", "Our list of phases has no other structure of this formula, so none was compared.", "r²SCAN binds trivalent Yb too weakly, by about 0.6 eV for each Yb atom beyond its usual error, and divalent YbCl₂ by 0.4, in our tests against measurement. It also puts Yb's filled 4f levels too high, which narrows the gap of a compound of divalent Yb or closes it.", "Beside the open 4f shell of trivalent Ce, Eu or Yb, the gap in r²SCAN usually opens at the 4f levels, and was 4 to 8 times too narrow in our tests on five oxides.", "With spin–orbit coupling a gap in r²SCAN is usually too narrow, so it needn't be nearer the real one than the gap without.", "r²SCAN can choose the wrong magnetic order, or give one to a crystal that really has none."], "caution": "Some of these results are doubtful; see the notes after them.", "values": {"formation_energy_eV_per_atom": -3.574, "energy_above_hull_meV_per_atom": 0, "cohesive_energy_eV_per_atom": 4.55, "band_gap_eV": 1.14, "gap_is_direct": true, "least_direct_gap_eV": 1.14, "density_g_per_cm3": 5.31, "volume_Å3_per_atom": 20.86, "magnetic_order": "ferromagnetic", "kind_of_order_is_decided_in_this_method": false, "net_moment_μB_per_formula_unit": 1.0, "formation_energy_with_spin_orbit_eV_per_atom": -3.589, "band_gap_with_spin_orbit_eV": 0.87, "dimensions_of_bonding": 3, "is_polar": false, "nearest_neighbours_Å": {"Yb–F": 2.1, "Cs–F": 2.98}, "neighbours": {"Cs1": "10 F at 2.98 to 3.35 Å", "Cs2": "11 F at 3.03 to 3.69 Å", "Yb": "6 F at 2.10 to 2.22 Å [YbF₆ octahedron, angles 84 to 99°]", "F1": "2 Yb at 2.22 Å (180° apart) and 4 Cs (2 at 3.35 and 2 at 3.45 Å)", "F2": "1 Yb at 2.14 Å and 5 Cs (4 at 2.98 to 3.25 and 1 at 3.69 Å)", "F3 and F4": "1 Yb at 2.10 to 2.12 Å and 4 Cs at 3.03 to 3.26 Å"}, "shortest_distances_of_other_pairs_Å": {"Cs–Cs": 3.89, "Cs–Yb": 3.95}, "lowest_mixture_of_other_formulas": [{"formula": "Cs3YbF6", "space_group": "P2_1/c", "share_of_atoms": 0.781, "formation_energy_eV_per_atom": -3.444, "structure_is_by_analogy": true}, {"formula": "CsYb3F10", "space_group": "Fm-3m", "share_of_atoms": 0.219, "formation_energy_eV_per_atom": -3.992, "structure_is_by_analogy": true}], "energy_above_that_mixture_meV_per_atom": -10}, "structure": {"cell": {"a": 14.819, "b": 6.385, "c": 8.15, "beta": 120.06}, "sites": [["Cs", "4i", 0.0211, 0, 0.7553], ["Cs", "4i", 0.3312, 0, 0.7216], ["Yb", "4i", 0.3155, 0, 0.2176], ["F", "4e", 0.25, 0.25, 0], ["F", "4i", 0.1666, 0, 0.2001], ["F", "4i", 0.4399, 0, 0.1599], ["F", "8j", 0.1328, 0.2591, 0.5797]], "relaxed_in": "r²SCAN", "before_relaxation": {"source": "a guess, made by putting other elements into another crystal's structure, and relaxing or resizing it with learned potentials", "space_group": "C2/m", "cell": {"a": 14.746, "b": 6.326, "c": 8.11, "beta": 119.54}, "sites": [["Cs", "4i", 0.0225, 0, 0.7529], ["Cs", "4i", 0.3331, 0, 0.7253], ["Yb", "4i", 0.3143, 0, 0.2184], ["F", "4e", 0.25, 0.25, 0], ["F", "4i", 0.1638, 0, 0.1953], ["F", "4i", 0.4407, 0, 0.1637], ["F", "8j", 0.1338, 0.2587, 0.5771]]}}, "notes_on_the_results": {"notes": ["The lowest orders that were compared lie within 1 meV per magnetic atom of each other, so in this method the crystal would order only below about 10 K, if at all, unless other pairs of spins couple more strongly.", "Through its 6 F, Yb shares corners with 2 Yb (Yb–F–Yb 180°). That count leaves out Cs.", "The relaxed crystal is itself among the listed phases, one built by analogy with a form of K₂FeF₅.", "The magnetic order is undecided, since the lowest states are too close to rank with confidence.", "The gap depends on the order: in r²SCAN and on the same k-points, another state, with opposed spins and no net moment, has a gap that is 0.08 eV wider.", "The band gap is direct, at the zone-boundary point k = (0, 0, 0.5). Both edges of the gap belong to the minority spin. The conduction bands are as low at the zone-boundary point k = (1, 0, 0), to within 0.01 eV. Here k is in the reciprocal axes of the conventional cell."]}, "run_times": {"relaxation_and_ground_state": ["The learned potential PET-MAD, first guess at the structure, which DFT may not use (16 atoms): 12 s on 4 vCPUs (Intel Xeon).", "Our DFT code, r²SCAN single point, 7 runs (16 atoms): from 10 s (24 k-points, light settings) to 43 s (36 k-points, spin-polarised) on 4 vCPUs, summing to 2.1 min.", "Our DFT code, r²SCAN single point, 10 runs (spin-polarised): from 9 s (32 atoms, 15 k-points, light settings) to 27 s (16 atoms, 120 k-points) on 16 vCPUs, summing to 2.6 min.", "Our DFT code, r²SCAN relaxation (16 atoms, 36 k-points, spin-polarised, 6 steps): 24 s on 16 vCPUs (Intel Xeon).", "Our DFT code, r²SCAN single point with band energies, 3 runs (16 atoms, spin-polarised): from 7 s (24 k-points, bands at 14 k-points) to 24 s (120 k-points, bands at 67 k-points) on 16 vCPUs (AMD EPYC), summing to 45 s.", "Our DFT code, r²SCAN+SOC single point with band energies, 2 runs (16 atoms, 24 k-points): 19 s (with a search for the band edges over many further k-points) and 21 s (bands at 14 k-points) on 16 vCPUs (AMD EPYC).", "Together these used 81 vCPU-minutes."]}}